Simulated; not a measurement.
{"formula": "Cu2SiS3", "space_group": "Cc", "property": "point defect", "of": {"defect": "interstitial H"}, "method": {"name": "HSE06 supercell at one k-point, with the atoms held where r²SCAN left them after a search in PBEsol, and corrected for its size", "program": "VASP 6.6.1, with our DFT code for the band gap and the permittivities, and pydefect 0.10.1 for the correction", "known_error": "Hydrogen's levels were 0.09 eV from measured ones on average in eight semiconductors."}, "notes": ["Charges from +1 to −1 were calculated, in a supercell of 48 atoms whose images lie 9.6 Å apart. There, at one mean-value k-point, away from Γ, VASP relaxed 13 defect structures with PBEsol, and then, with r²SCAN, the best at each charge that the defect held. A relaxation stops, often at its first step in the second functional, once it is predicted to gain under 4 meV more in the first or 8 meV in the second, and that gain is counted. One that runs out of steps may have up to 50 meV left. The size correction (after Kumagai and Oba) uses a static permittivity of 9.0 to 10.7 by axis.", "Only its likeliest places were calculated, so a lower one may have been missed. Only the nearest neighbours are listed, so longer bonds may be left out.", "The remaining notes are on the crystal's structure and ground state.", "r²SCAN puts Cu's and Ag's filled d levels too high, so such a compound's gap is typically 0.6 to 1.1 eV too narrow, and can close."], "caution": "Some of these results are doubtful; see the notes after them.", "structure": {"cell": {"a": 6.308, "b": 11.103, "c": 6.288, "beta": 108.32}, "sites": [["Cu", "4a", 0, 0.0875, 0], ["Cu", "4a", 0, 0.2549, 0.4969], ["Si", "4a", 0.0215, 0.4152, 0.0197], ["S", "4a", 0.3716, 0.4158, 0.1168], ["S", "4a", 0.3821, 0.2387, 0.6171], ["S", "4a", 0.387, 0.0758, 0.1442]], "relaxed_in": "r²SCAN", "starting_structure": "a calculated one from the Materials Project"}, "values": {"host_band_gap_eV": 2.46, "stable_charges": [1, -1], "transition_levels": [{"charges": "+1/-1", "above_valence_band_eV": 0.89, "below_conduction_band_eV": 1.56}]}, "ground_state": {"method": "r²SCAN", "program": "our DFT code", "energy_above_hull_meV_per_atom": 6, "magnetic_order": "none"}, "notes_on_the_results": {"notes": ["VASP then ran HSE06 on three of the defect's structures and on the perfect cell, with the atoms held. Those are the states that were stable in r²SCAN or might become so, and the hybrid hasn't tested any other charge. The valence-band top is the perfect cell's highest level, moved by r²SCAN's step from its k-point to the true top, and the gap of 2.5 eV is HSE06's by our DFT code.", "As the Fermi level rises through the gap, the defect's charge goes from +1 to −1. (+1/−1) lies 0.89 eV above the valence-band top and 1.56 eV below the conduction-band bottom. It takes more than one electron at once (negative U), and there the charge 0 lies 0.76 eV higher by a hydrogen-like estimate.", "Counting from the valence-band top, the study from r²SCAN's energies, in the same gap, has (+1/−1) at 0.94 eV.", "At a charge of +1, it has 1 S at 1.39 Å, and one Cu atom has moved 0.8 Å away from it. At a charge of −1, it has 2 Si at 1.54 to 1.86 Å.", "HSE06 often makes so wide a gap too narrow, by a few tenths of an eV or, in the widest, by over 2 eV, so levels may lie further from one edge or both than is given, and one just inside the true gap may be missed."]}, "run_times": {"this_property": ["Our DFT code, r²SCAN single point (12 atoms, 45 k-points): 6 s on 4 vCPUs (AMD EPYC 9R45).", "Our DFT code, HSE06 single point with band energies (12 atoms, 45 k-points, bands at 4 k-points): 86 s on 16 vCPUs (AMD EPYC).", "Our DFT code, r²SCAN single point with band energies (12 atoms, 108 k-points, bands at 4 k-points): 20 s on 4 vCPUs (AMD EPYC).", "Our DFT code, r²SCAN DFPT Γ-point phonons, permittivity and Born charges with their ground state (12 atoms, 80 k-points, further k-points of its own for the field's response): 86 s on 16 vCPUs (AMD EPYC).", "pydefect, finite-size charge corrections, 15 runs: 2 to 4 s each on 4 vCPUs (AMD EPYC), summing to 39 s.", "Its runs, timed or not, include those on the perfect crystal, and the semilocal search for the defect's structures."]}}